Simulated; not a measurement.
{"material": "rutile TiO₂ with 2 Dy for Ti and 1 O vacancy in 12 formula units, in the lowest arrangement found, stress-free", "wanted": "its energy against competing phases", "series": ["rutile TiO₂ with 2 M for Ti and 1 O vacancy in 12 formula units, in the lowest arrangement found, stress-free: M changes", "rutile TiO₂ with n times 2 Dy for Ti and 1 O vacancy, in the lowest arrangement found, stress-free: the share changes"], "method": "Plane-wave PAW DFT in VASP 6.6.1 (a patched build, r10 and r13), at 0 K and without spin, in a neutral periodic cell, Ti₁₀Dy₂O₂₃. It has a cutoff of 600 eV, mostly the GW potentials, a correction for Pulay stress, and 8 k-points, moved a quarter of a step off Γ. The 4f shell of Dy is held in the core. The learned potential PET-MAD relaxed all 38 distinct arrangements of the added and missing atoms. It then searched for distortions from 212 shaken starts, and PBEsol relaxed its lowest 6 minima and went on from the lowest. The arrangements had two searches, of which the second and longer favoured symmetric ones, and replaced the first only if PBEsol put it 3 meV per formula unit lower. As the cell repeats, its added Dy atoms form endless sheets of sites under 4.7 Å apart. Each functional relaxed the atoms and the lattice itself, and went on downhill wherever a vibration at Γ was unstable, alone or with a strain, whose stiffness was taken from the learned potential. So only distortions with this cell's period were tried. Since the functionals then had different forms of the rutile cell, r²SCAN+rVV10, PBEsol and the LDA each relaxed another functional's form too. That gave no minimum of this phase over 0.5 meV per formula unit below the one that each functional already had, which may be such a form itself. Each other phase has its own search and relaxations, in a cell and on a k-mesh of its own. The α-PbO₂-type cell had no test of its vibrations in DFT. For the α-PbO₂-type cell, each functional relaxed PBEsol's lowest form and at least one other, which PBEsol put within 20 meV per formula unit of its lowest, or within 5 meV for each 1% less volume, and which was over 2% denser or the first search's lowest. Each kept its own lowest that was still that phase. In r²SCAN+rVV10 and the LDA the kept form came from a start that PBEsol had put higher. The other functionals then relaxed each such form too, and took it if it was lower and still that phase. PBEsol had put another form of the anatase cell, with 2.4% less volume, within 11 meV per formula unit of its own, so r²SCAN+rVV10 and the LDA then relaxed it too. Since the functionals then had different forms of the anatase cell, r²SCAN+rVV10, PBEsol and the LDA each relaxed another functional's form too. That gave no minimum of this phase over 0.5 meV per formula unit below the one that each functional already had, which may be such a form itself. Each functional's values are for the lowest minimum of this phase that it reached, to within 0.5 meV per formula unit, and any force constants that it takes from PBEsol are for PBEsol's own relaxation of that form or of its start. HSE06's energies are for the r²SCAN+rVV10 structures, as PBEsol's on a fine k-mesh plus the hybrid's change from it on a coarse one. For the α-PbO₂-type cell it has the lower of two: on the form that r²SCAN+rVV10 kept, and on that functional's relaxation of the one that PBEsol had chosen.", "definitions": "A formula unit is that of the undoped host, TiO₂, with its share of any added or missing atoms. Energies have no zero-point or thermal part, and no surfaces. A cell's framework is the bonds of the cations on Ti's sites, up to 1.3 times each one's mean length. The cell counts as its phase while it keeps most of the ideal framework's bonds, gains few others, and keeps roughly its shape, so it may be tilted, distorted, or rebuilt around a dopant. Coordinations are Hoppe's effective ones.", "known_errors": ["Against measurements, where the first method is judged by marks that were set beforehand.", "The enthalpy from undoped rutile to anatase, brookite and α-PbO₂-type TiO₂, in r²SCAN+rVV10, PBEsol, the LDA and HSE06: 3 changes are off by 169%, 287%, 240% and 305% of their mean size (mark 50%); the sign is right in 0, 0, 0 and 0 of 3 (mark 100%). That misses.", "Every method here puts undoped anatase, brookite and α-PbO₂-type TiO₂ below rutile, though all three are measured to lie above it.", "In four cases, finer k-meshes moved these energies by up to 1.5 meV per formula unit (6% of that difference), and HSE06's by up to 4 meV (1% of that one).", "A doped cell is one arrangement, and not an average over them. So the arrangement, and the cell's shape, can decide the sign of a change, and of a trend with the share.", "The learned potential slightly favours polar forms. Of the first 135 cells that were searched again from another seed, two ended lower, by 1 and 4 meV per formula unit. "], "doubts": ["Some of these results are doubtful; see the notes after them."], "the anatase phase's energy over the rutile one's, in meV per formula unit": {"r²SCAN+rVV10": -50.5, "PBEsol": -70.5, "LDA": -77.4, "HSE06": -67.3, "methods_agree_on_the_sign": "yes"}, "the α-PbO₂-type phase's energy over the rutile one's, in meV per formula unit": {"r²SCAN+rVV10": -92.3, "PBEsol": -75.2, "LDA": -95.2, "HSE06": -62.8, "methods_agree_on_the_sign": "yes"}, "changes": {"from": "rutile TiO₂, stress-free", "the anatase phase's energy over the rutile one's, in meV per formula unit": {"r²SCAN+rVV10": -46.2, "PBEsol": -7.7, "LDA": -42.8, "HSE06": 24.0, "methods_agree_on_the_sign": "no"}, "the α-PbO₂-type phase's energy over the rutile one's, in meV per formula unit": {"r²SCAN+rVV10": -65.7, "PBEsol": -52.8, "LDA": -66.7, "HSE06": -56.6, "methods_agree_on_the_sign": "yes"}}, "each_phase_in_r²SCAN+rVV10": {"rutile": {"space_group": "P1", "a_b_c_A": [4.67, 4.681, 3.086], "volume_per_formula_unit_A3": 33.64, "mean_bond_A_and_coordination": {"Dy": [2.237, 6.0], "Ti": [1.917, 5.1]}, "framework's_bonds": {"ideal": 69, "lost": 0, "new": 1}, "largest_shift_from_an_ideal_site_A": 0.43, "HSE06_gap_eV": 3.69}, "anatase": {"space_group": "P1", "a_b_c_A": [3.62, 3.591, 10.755], "volume_per_formula_unit_A3": 33.98, "mean_bond_A_and_coordination": {"Ti": [1.914, 5.1], "Dy": [2.295, 6.8]}, "framework's_bonds": {"ideal": 69, "lost": 3, "new": 5}, "largest_shift_from_an_ideal_site_A": 1.31, "HSE06_gap_eV": 4.23}, "α-PbO₂-type": {"space_group": "P-1", "a_b_c_A": [4.741, 5.374, 4.911], "volume_per_formula_unit_A3": 31.23, "mean_bond_A_and_coordination": {"Ti": [1.916, 5.1], "Dy": [2.318, 6.7]}, "framework's_bonds": {"ideal": 69, "lost": 2, "new": 5}, "largest_shift_from_an_ideal_site_A": 1.24, "HSE06_gap_eV": 4.3}}, "notes_on_the_results": {"doubts": ["The rutile cell ends in another form in the LDA than in r²SCAN+rVV10 and PBEsol, so their values are for different structures, in which some distances differ by about 0.5 Å or more, even at one volume.", "The rutile cell is partly rebuilt, since in r²SCAN+rVV10 and PBEsol its framework has 1 bond that the ideal phase lacks.", "The rutile cell is partly rebuilt, since in the LDA its framework has 2 bonds that the ideal phase lacks.", "The anatase cell ends in another form in the LDA than in r²SCAN+rVV10 and PBEsol, so their values are for different structures, in which some distances differ by about 1.7 Å or more, even at one volume.", "The anatase cell may be better seen as another phase, since in r²SCAN+rVV10 and PBEsol 1 of its Ti's octahedra has twisted into a trigonal prism.", "The anatase cell may be better seen as another phase, since in the LDA 6 of its Ti's octahedra have twisted into trigonal prisms.", "The anatase cell is partly rebuilt, since in r²SCAN+rVV10 and PBEsol its framework has 5 bonds that the ideal phase lacks.", "The anatase cell is partly rebuilt, since in the LDA its framework has 6 bonds that the ideal phase lacks.", "The α-PbO₂-type cell ends in another form in PBEsol than in r²SCAN+rVV10 and the LDA, so their values are for different structures, in which some distances differ by about 1.9 Å or more, even at one volume.", "The α-PbO₂-type cell is partly rebuilt, since in r²SCAN+rVV10 its framework has 5 bonds that the ideal phase lacks.", "The α-PbO₂-type cell is partly rebuilt, since in PBEsol its framework has 2 bonds that the ideal phase lacks.", "The α-PbO₂-type cell is partly rebuilt, since in the LDA its framework has 7 bonds that the ideal phase lacks.", "HSE06's energy for the α-PbO₂-type cell isn't for the form that r²SCAN+rVV10 kept, but for another of that functional's relaxed forms, which HSE06 puts 29 meV per formula unit lower."]}, "run_times": ["a search with the learned potential PET-MAD, 3 runs (35 atoms): 153 to 477 s each on 16 vCPUs (AMD EPYC, Intel Xeon).", "a search with the learned potential PET-MAD, 3 runs (35 atoms): 253 to 398 s each on 32 vCPUs (AMD EPYC, Intel Xeon).", "PBEsol relaxation in VASP, 25 runs (35 atoms): 205 to 1,275 s each on 32 vCPUs (AMD EPYC, Intel Xeon).", "PBEsol forces on displaced atoms in VASP, 49 runs (35 atoms): 941 to 2,850 s each on 32 vCPUs (AMD EPYC, Intel Xeon).", "r²SCAN+rVV10 relaxation in VASP, 10 runs (35 atoms): 859 to 1,511 s each on 32 vCPUs (AMD EPYC, Intel Xeon).", "PBEsol permittivity and Born charges by perturbation theory in VASP, 4 runs (35 atoms): 949 to 2,297 s each on 32 vCPUs (AMD EPYC).", "r²SCAN+rVV10 forces on displaced atoms in VASP, 16 runs (35 atoms): 875 to 1,667 s each on 32 vCPUs (AMD EPYC, Intel Xeon).", "LDA relaxation in VASP, 10 runs (35 atoms): 248 to 1,220 s each on 32 vCPUs (AMD EPYC, Intel Xeon).", "LDA forces on displaced atoms in VASP, 25 runs (35 atoms): 215 to 1,833 s each on 32 vCPUs (AMD EPYC, Intel Xeon).", "r²SCAN+rVV10 relaxation under constant forces in VASP, 2 runs (35 atoms): 1,168 to 1,648 s each on 32 vCPUs (AMD EPYC, Intel Xeon).", "r²SCAN+rVV10 levels on a fine mesh in VASP (35 atoms): 587 s on 32 vCPUs (Intel Xeon).", "PBEsol relaxation under constant forces in VASP, 2 runs (35 atoms): 201 to 544 s each on 32 vCPUs (AMD EPYC, Intel Xeon).", "PBEsol levels on a fine mesh in VASP, 5 runs (35 atoms): 211 to 537 s each on 32 vCPUs (AMD EPYC, Intel Xeon).", "LDA permittivity and Born charges by perturbation theory in VASP (35 atoms): 713 s on 32 vCPUs (AMD EPYC).", "LDA relaxation under constant forces in VASP, 2 runs (35 atoms): 460 to 841 s each on 32 vCPUs (AMD EPYC).", "LDA levels on a fine mesh in VASP (35 atoms): 396 s on 32 vCPUs (AMD EPYC).", "HSE06 single point in VASP, 4 runs (35 atoms): 890 to 2,093 s each on 32 vCPUs (AMD EPYC).", "dielectric-dependent hybrid single point in VASP (35 atoms): 1,672 s on 32 vCPUs (AMD EPYC).", "a relaxation with the learned potential PET-MAD (35 atoms): 58 s on 8 vCPUs (AMD EPYC)."]}